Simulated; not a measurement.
{"formula": "HfTaMn", "space_group": "I4mm", "property": "electric field gradients and quadrupole couplings", "method": {"name": "r²SCAN", "program": "dft", "known_error": "In our tests on 74 crystals, 83 quadrupole couplings of various elements lay typically 10% from the measured ones, and within 25% four times in five, though small ones can be far off."}, "notes": ["The gradients are for atoms at rest. Vzz is the tensor's principal value of largest size. A coupling is the size of eQVzz/h, for the isotope's tabulated quadrupole moment Q (Stone, IAEA, INDC(NDS)-0833, 2021).", "Spin–orbit coupling is left out, which can move the gradients at and beside Hf and Ta. In our tests it moved some heavy elements' by next to nothing, and Bi's in Bi₂Se₃ by over half."], "caution": "Some of these results are doubtful; see the notes after them.", "structure": {"cell": {"a": 3.13, "c": 10.086}, "sites": [["Hf", "2a", 0, 0, 0], ["Ta", "2a", 0, 0, 0.3017], ["Mn", "2a", 0, 0, 0.6635]], "relaxed_in": "r²SCAN", "starting_structure": "a calculated one from the Alexandria database"}, "values": {"sites": {"Hf": {"Vzz_1e21_V_per_m2": -3.27, "asymmetry": 0.0, "isotope": "177Hf", "quadrupole_coupling_size_MHz": 266, "highest_NQR_line_MHz": 57.1}, "Ta": {"Vzz_1e21_V_per_m2": 13.4, "asymmetry": 0.0, "isotope": "181Ta", "quadrupole_coupling_size_MHz": 1024, "highest_NQR_line_MHz": 219}, "Mn": {"Vzz_1e21_V_per_m2": -0.02}}}, "ground_state": {"method": "r²SCAN", "program": "dft", "energy_above_hull_meV_per_atom": 112, "magnetic_order": "none"}, "notes_on_the_results": {"notes": ["At Mn, a coarser mesh of k-points changes the gradient by 56%.", "By Löwdin's projections, Mn's d orbitals hold 6.00 electrons, and dxy + dx²−y² − (dxz + dyz)/2 − dz² is −0.04, with z along the axis of Vzz. These counts move charge from anions to cations, so they compare only between sites with like neighbours, and to about 0.03 electron. A positive imbalance makes Vzz more positive, but uneven p orbitals, which aren't counted, often outweigh it.", "At Hf and Ta, a coarser mesh of k-points may change the gradient by up to a quarter, or by 0.04 × 10²¹ V/m² where it is small.", "At Mn the asymmetry comes out as 0.00, with Vzz along c, and 55Mn's coupling and highest NQR line as 0.122 and 0.037 MHz. Only Vzz is given as a value, and it shows only that the gradient is near zero, since in a metal so small a one may be mostly the k-mesh's noise.", "The remaining notes are on the crystal's structure and ground state.", "Another structure of this formula, one from Alexandria in space group Imma, lies 74 meV per atom below the crystal."]}, "run_times": {"this_property": ["r²SCAN single point with electric field gradients (3 atoms, 21,600 k-points): 29 s on 16 vCPUs (Intel Xeon).", "r²SCAN single point with electric field gradients (3 atoms, 8,000 k-points): 80 s on 4 vCPUs (Intel Xeon).", "r²SCAN single point (3 atoms, 3,969 k-points): 43 s on 4 vCPUs (Intel Xeon).", "Together these used 16 vCPU-minutes."]}}